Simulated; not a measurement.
{"material": "amorphous Si₅₅B₂₄Zn₁₂P₉ oxide", "family": "silicate glasses and oxynitrides", "design": {"base": "Si", "second": "B", "second_percent": 24, "third": "P", "third_percent": 9, "fourth": "Zn", "fourth_percent": 12, "nitrogen": 0}, "nominal_atomic_percent": {"B": 8.56, "O": 64.35, "P": 3.21, "Si": 19.61, "Zn": 4.28}, "method": "One cell of this glass, which learned potentials quenched from the melt and DFT then relaxed. One cell's values scatter about the glass's. Springs kept the hot anions from pairing. So fast a quench leaves more disorder than a real glass has, and the composition may really crystallise or unmix. VASP then calculated the cells in r²SCAN+rVV10 at one k-point, without spin. A cell counts as relaxed if no force is over 0.15 eV/Å. A learned potential proposes how the ions follow a strain or a field, and directions in which it slides are pinned. That can leave one cell's modulus a fifth too high. The moduli are Voigt's averages, an upper bound. Neighbours are counted within 1.32 times the cation's usual distance to its three nearest anions, and their means are over the cations. The mean bond length averages each kind of bond's median. The formation energy is from the elements' crystals and molecules, whose runs had their own cutoff and k-meshes, with no correction. The electrons' responses are plain r²SCAN's. The spectrum is of independent electrons on a finer mesh, with the empty bands raised by HSE06's shift. Tauc's line is fitted where α is 30,000 to 200,000 per cm, and no gap is given where it ends well below the cells' lowest transitions. The index is at 633 nm, from ε∞ in a finite field, with that spectrum's dispersion.", "check_against_measurements": {"summary": "Against measurements on dense films and bulk glasses of oxides and oxynitrides, this method's mean error, and its root-mean-square error in a change, were: density 1% low and 5% (45 cases); Young's modulus 18% low and 21% (29 cases); index 1% high and 3% (34 cases); dielectric constant κ 3% low and 37% (76 cases); Tauc gap 13% low and 23% (31 cases, and 1 with no value). Over amorphous materials of all sorts, they were 1% high and 2% for 50 bond lengths, and 1% high and 13% for 53 coordination numbers. No formation energy or thermal conductivity was compared.", "properties": {"density": {"bar": "met", "least_change_taken_as_resolved": "12%"}, "Young's modulus": {"bar": "missed, with an error in a change of 21% (23% among films), against a bar of 11% and 64% for predicting no change", "least_change_taken_as_resolved": "26%"}, "refractive index": {"bar": "missed, with an error in a change of 4.1% among films, against a bar of 3.5% and 19% for predicting no change", "least_change_taken_as_resolved": "7%"}, "dielectric constant κ": {"bar": "missed, with an error in a change of 37% (45% among films), against a bar of 15% and 90% for predicting no change", "least_change_taken_as_resolved": "57%"}, "Tauc gap": {"bar": "missed, with an error in a change of 23%, against a bar of 9% and 39% for predicting no change", "least_change_taken_as_resolved": "26%"}, "mean bond length": {"bar": "missed, with an error in a change of 2.7% among films, against a bar of 2% and 22% for predicting no change", "least_change_taken_as_resolved": "4%"}, "mean coordination number": {"bar": "missed, with an error in a change of 13% (15% among films), against a bar of 10% and 69% for predicting no change", "least_change_taken_as_resolved": "17%"}}}, "atoms_in_the_cell": {"B": 9, "O": 65, "P": 3, "Si": 20, "Zn": 4}, "density_g_per_cm3": 2.285, "youngs_modulus_gpa": 41.551, "mean_coordination": 3.778, "mean_bond_length_angstrom": 1.61, "formation_energy_ev_per_atom": -2.691, "static_dielectric_constant": 4.03, "refractive_index": 1.472, "tauc_gap_ev": 6.289, "bulk_modulus_gpa": 30.658, "shear_modulus_gpa": 16.306, "electronic_dielectric_constant": 2.142, "hse06_gap_between_levels_at_gamma_ev": 6.329, "failures": [], "structure_from_the_learned_potential": {"cubic_cell_side_angstrom": 11.421, "positions_angstrom": {"B": [[2.959, 2.162, 9.781], [6.398, 10.448, 7.812], [8.668, 8.194, 4.097], [6.048, 8.177, 6.93], [3.807, 2.8, 3.479], [0.122, 4.906, 3.515], [4.821, 0.016, 1.089], [8.435, 11.268, 0.536], [3.628, 7.647, 2.422]], "O": [[0.728, 1.311, 4.418], [1.225, 3.507, 5.912], [7.804, 2.851, 1.548], [3.248, 8.466, 5.285], [9.407, 11.367, 6.65], [7.543, 10.85, 11.029], [5.846, 2.777, 7.455], [11.26, 8.654, 10.757], [10.142, 3.295, 0.894], [3.422, 6.359, 1.912], [0.787, 6.644, 9.339], [3.107, 2.475, 2.313], [6.605, 0.274, 7.242], [4.702, 7.885, 3.213], [5.343, 5.044, 8.599], [6.524, 1.371, 9.594], [0.033, 1.237, 1.83], [0.408, 10.943, 9.576], [3.233, 3.738, 4.282], [10.222, 6.19, 11.047], [10.773, 7.762, 2.571], [8.232, 9.479, 4.08], [6.383, 5.558, 2.095], [1.217, 6.739, 0.471], [2.033, 1.561, 8.981], [4.835, 3.645, 0.75], [2.902, 2.005, 11.146], [1.509, 7.791, 7.126], [1.082, 5.338, 2.674], [8.005, 7.223, 3.437], [8.161, 7.009, 0.743], [8.403, 2.133, 7.777], [3.774, 10.939, 1.82], [4.876, 11.25, 11.148], [5.043, 2.289, 3.718], [5.691, 7.782, 5.678], [6.728, 9.428, 6.965], [8.143, 6.627, 9.609], [3.6, 4.04, 6.885], [10.886, 5.84, 4.292], [5.763, 7.58, 8.087], [5.819, 0.654, 1.727], [2.105, 8.913, 9.468], [8.43, 10.638, 1.734], [10.245, 11.13, 3.568], [0.851, 7.895, 4.624], [3.937, 2.936, 9.257], [1.386, 10.697, 2.905], [9.346, 0.818, 0.217], [9.786, 7.925, 4.877], [1.71, 10.253, 0.32], [2.335, 4.388, 0.582], [2.377, 5.896, 5.471], [8.953, 5.037, 2.219], [11.24, 3.608, 3.709], [5.178, 10.201, 4.593], [10.216, 2.416, 5.869], [2.689, 8.575, 2.114], [5.117, 6.757, 10.615], [7.661, 0.454, 4.044], [3.367, 6.732, 8.618], [10.95, 1.53, 8.154], [0.095, 1.899, 10.685], [5.942, 10.281, 9.054], [8.311, 4.668, 11.259]], "P": [[10.965, 7.386, 3.977], [8.665, 6.233, 10.898], [8.764, 3.914, 1.166]], "Si": [[0.13, 2.698, 5.028], [1.031, 9.712, 10.388], [2.621, 4.297, 5.654], [0.249, 0.377, 3.19], [7.774, 6.265, 2.185], [6.221, 11.336, 10.265], [2.384, 10.125, 1.776], [1.988, 5.717, 1.411], [0.139, 7.065, 10.758], [0.51, 1.113, 9.331], [10.621, 1.735, 0.567], [4.659, 3.712, 8.038], [3.309, 3.112, 0.835], [6.884, 1.716, 8.046], [4.747, 8.682, 4.656], [2.055, 7.469, 5.655], [9.733, 1.43, 7.086], [4.937, 6.548, 9.058], [8.678, 10.874, 3.298], [1.978, 7.515, 8.642]], "Zn": [[5.969, 2.635, 1.971], [7.834, 10.885, 5.764], [5.212, 5.582, 0.613], [5.645, 0.37, 3.703]]}}, "structure_relaxed_by_dft": {"cubic_cell_side_angstrom": 11.428, "positions_angstrom": {"B": [[2.958, 2.168, 9.785], [6.404, 10.443, 7.822], [8.688, 8.221, 4.082], [6.059, 8.173, 6.933], [3.793, 2.801, 3.481], [0.118, 4.914, 3.504], [4.82, 0.01, 1.094], [8.453, 11.286, 0.531], [3.63, 7.644, 2.421]], "O": [[0.734, 1.33, 4.41], [1.215, 3.523, 5.91], [7.811, 2.85, 1.566], [3.275, 8.456, 5.281], [9.408, 11.359, 6.646], [7.562, 10.86, 11.029], [5.84, 2.774, 7.466], [11.258, 8.664, 10.766], [10.149, 3.299, 0.917], [3.419, 6.362, 1.892], [0.779, 6.651, 9.343], [3.089, 2.486, 2.311], [6.596, 0.267, 7.247], [4.712, 7.874, 3.207], [5.343, 5.053, 8.595], [6.521, 1.358, 9.598], [0.051, 1.238, 1.821], [0.408, 10.96, 9.605], [3.225, 3.744, 4.283], [10.203, 6.207, 11.034], [10.828, 7.807, 2.558], [8.239, 9.503, 4.073], [6.377, 5.552, 2.119], [1.199, 6.733, 0.468], [2.032, 1.566, 8.981], [4.838, 3.641, 0.762], [2.909, 1.998, 11.151], [1.528, 7.802, 7.132], [1.096, 5.312, 2.664], [8.028, 7.247, 3.424], [8.155, 6.996, 0.75], [8.403, 2.113, 7.775], [3.77, 10.944, 1.826], [4.883, 11.25, 11.159], [5.026, 2.277, 3.721], [5.717, 7.776, 5.674], [6.75, 9.425, 6.97], [8.092, 6.595, 9.631], [3.595, 4.038, 6.89], [10.9, 5.874, 4.261], [5.756, 7.587, 8.091], [5.821, 0.652, 1.733], [2.096, 8.918, 9.483], [8.438, 10.673, 1.738], [10.248, 11.161, 3.572], [0.869, 7.9, 4.626], [3.934, 2.953, 9.268], [1.379, 10.697, 2.917], [9.366, 0.83, 0.211], [9.822, 7.967, 4.848], [1.711, 10.254, 0.331], [2.347, 4.392, 0.551], [2.383, 5.902, 5.472], [8.955, 5.038, 2.233], [11.219, 3.624, 3.72], [5.214, 10.187, 4.585], [10.217, 2.403, 5.867], [2.691, 8.578, 2.131], [5.121, 6.747, 10.634], [7.659, 0.475, 4.058], [3.368, 6.737, 8.644], [10.953, 1.515, 8.153], [0.098, 1.924, 10.682], [5.96, 10.269, 9.068], [8.322, 4.66, 11.288]], "P": [[10.997, 7.417, 3.959], [8.649, 6.222, 10.909], [8.77, 3.91, 1.188]], "Si": [[0.122, 2.707, 5.028], [1.026, 9.72, 10.408], [2.62, 4.304, 5.657], [0.251, 0.384, 3.19], [7.769, 6.263, 2.199], [6.23, 11.33, 10.276], [2.38, 10.126, 1.789], [1.984, 5.71, 1.396], [0.122, 7.072, 10.762], [0.509, 1.119, 9.335], [10.64, 1.747, 0.564], [4.658, 3.719, 8.045], [3.309, 3.11, 0.83], [6.88, 1.709, 8.05], [4.771, 8.669, 4.649], [2.069, 7.477, 5.66], [9.737, 1.417, 7.085], [4.943, 6.554, 9.071], [8.679, 10.908, 3.301], [1.978, 7.519, 8.654]], "Zn": [[5.975, 2.635, 1.984], [7.832, 10.866, 5.767], [5.195, 5.584, 0.637], [5.645, 0.362, 3.704]]}}, "run_times": ["melt and quench on the learned potential PET-MAD-S 1.6 (with VASP's single points, to correct its pressure), 6 runs (99 to 104 atoms): 5,603 to 8,614 s each on 4 vCPUs (AMD EPYC, Intel Xeon).", "r²SCAN+rVV10 relaxation in VASP, 6 runs (99 to 104 atoms): 625 to 1,661 s each on 16 vCPUs (AMD EPYC, Intel Xeon).", "r²SCAN response to a field in VASP, 4 runs (99 to 103 atoms): 1,483 to 2,272 s each on 16 vCPUs (AMD EPYC).", "r²SCAN response to a field in VASP (again, by damped steps, as the Born charges had missed their sum rule), 2 runs (101 to 103 atoms): 1,247 to 3,015 s each on 16 vCPUs (AMD EPYC, Intel Xeon).", "r²SCAN+rVV10 force constants in VASP, 4 runs (99 to 103 atoms): 1,136 to 1,792 s each on 16 vCPUs (AMD EPYC, Intel Xeon).", "r²SCAN+rVV10 elastic constants in VASP, 6 runs (99 to 104 atoms): 1,526 to 2,682 s each on 16 vCPUs (AMD EPYC, Intel Xeon).", "HSE06 levels in VASP, 4 runs (99 to 103 atoms): 176 to 202 s each on 16 vCPUs (AMD EPYC, Intel Xeon).", "r²SCAN optical spectrum in VASP, 4 runs (99 to 103 atoms): 472 to 792 s each on 16 vCPUs (AMD EPYC, Intel Xeon)."]}